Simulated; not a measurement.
{"formula": "C12H10BiCl3N2", "space_group": "P-1", "property": "band gap", "method": {"name": "HSE06, without phonons or spin–orbit coupling, but for the values that name the coupling", "program": "dft", "known_error": "In our tests on 150 semiconductors to which it gave 1 to 4 eV, HSE06 missed the measured gap by 0.3 eV on average, and was up to about 1 eV too narrow in ionic ones."}, "notes": ["The change that spin–orbit coupling makes to the gap is from HSE06 made self-consistent with it.", "Coordinates of k are in the reciprocal axes of the conventional cell."], "structure": {"cell": {"a": 8.786, "b": 9.181, "c": 9.752, "alpha": 75.25, "beta": 64.61, "gamma": 73.96}, "sites": [["N", "2i", 0.1056, 0.1509, 0.2017], ["N", "2i", 0.2573, 0.2231, 0.7334], ["H", "2i", 0.0508, 0.6669, 0.8769], ["H", "2i", 0.1043, 0.5291, 0.1122], ["H", "2i", 0.1533, 0.396, 0.5976], ["H", "2i", 0.27, 0.983, 0.2851], ["H", "2i", 0.3023, 0.5895, 0.5982], ["H", "2i", 0.327, 0.5934, 0.1438], ["H", "2i", 0.3748, 0.0637, 0.8676], ["H", "2i", 0.4367, 0.1603, 0.2824], ["H", "2i", 0.4639, 0.76, 0.1228], ["H", "2i", 0.4762, 0.6626, 0.6869], ["C", "2i", 0.0592, 0.3007, 0.1555], ["C", "2i", 0.1454, 0.4085, 0.1499], ["C", "2i", 0.2398, 0.1046, 0.2444], ["C", "2i", 0.2391, 0.3668, 0.6583], ["C", "2i", 0.2846, 0.3624, 0.1961], ["C", "2i", 0.3228, 0.4737, 0.6589], ["C", "2i", 0.3318, 0.2051, 0.2434], ["C", "2i", 0.3639, 0.1812, 0.8085], ["C", "2i", 0.3689, 0.4783, 0.1954], ["C", "2i", 0.4318, 0.4327, 0.7392], ["C", "2i", 0.4531, 0.2805, 0.8137], ["C", "2i", 0.4858, 0.4519, 0.2579], ["Bi", "2i", 0.0767, 0.0388, 0.7574], ["Cl", "2i", 0.0584, 0.7609, 0.4166], ["Cl", "2i", 0.1979, 0.8308, 0.9813], ["Cl", "2i", 0.3284, 0.8968, 0.5516]], "relaxed_in": "r²SCAN+rVV10", "starting_structure": "a measured one from the Crystallography Open Database"}, "values": {"band_gap_eV": 3.13, "gap_type": "indirect", "valence_top_at": "zone-boundary point k = (0.5, 0, 0.5)", "conduction_bottom_at": "zone-boundary point k = (0, 0, 0.5)", "least_direct_gap_eV": 3.18, "least_direct_gap_at": "zone-boundary point k = (0, 0, 0.5)", "band_gap_with_spin_orbit_eV": 3.12, "least_direct_gap_with_spin_orbit_eV": 3.18}, "ground_state": {"method": "r²SCAN+rVV10", "program": "dft", "energy_above_hull_meV_per_atom": 211, "band_gap_eV": 2.45, "band_gap_with_spin_orbit_eV": 2.43, "magnetic_order": "none"}, "run_times": {"this_property": ["HSE06 single point with band energies, 2 runs (56 atoms): 33 s (8 k-points, bands at 2 k-points) and 48 s (18 k-points, bands at 6 k-points) on 32 vCPUs (AMD EPYC).", "HSE06+SOC single point with band energies (56 atoms, 8 k-points, bands at 2 k-points): 3.4 min on 32 vCPUs (AMD EPYC).", "Together these used 2.5 vCPU-hours."]}}